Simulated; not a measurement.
{"material": "amorphous SiO₂/largely crystalline HfO₂ with an oxide layer of 50% Hg and 50% Yb", "family": "dipole layers between amorphous silica and largely crystalline hafnia", "design": {"dopant": "Yb", "codopant": "Hg", "share": 50}, "added_cations_1e14_per_cm2": {"Hg": 3.63, "Yb": 3.63}, "method": "Learned potentials made this structure. NEP89 quenched the two films, and PET-MAD relaxed them, and then, with every mass set to 25 u, melted the middle of the stack at 5000 K, held it at 3200 K for 4.5 ps, cooled it to 1400 K in 9 ps and then to 100 K, and relaxed it. r²SCAN in VASP at 420 eV (PAW, Γ point, dipole correction) then relaxed it for up to 12 steps, towards 0.12 eV/Å. Atoms tagged 0 stayed where the potentials put them, and those tagged 2 moved as one body. A threshold shift is the vacuum step of a blank, which is the same stack with a layer of HfO₂, less this stack's. The learned potential is poor for open 4f shells, so it melted Lu in place of Yb, and only the DFT relaxation tells the two apart. There Yb is trivalent, with its 4f electrons held in the core, so their levels are left out of the gap. Our DFT code has no PAW file of Eu, Gd or Yb with 4f in the core, so VASP calculated these cells. The undoped ones are our DFT code's.", "check_against_measurements": "This method missed its check: for six elements, differences between mean shifts were 0.32 V off, where 0.25 was allowed and predicting no change gives 0.44. That supports a large change's direction, and not its size. The other quantities are unchecked. No measured shift was compared for Hg. No measured shift was compared for Yb.", "limits": "There is no silicon channel, gate metal or fixed charge, and the layer was put at the interface by hand. The potentials have no explicit long-range electrostatics. PET-MAD's energies favour large dipoles more than r²SCAN's do, so it probably exaggerates differences between layers. The slab's free faces can set its gap. The melt's height is fixed by an assumed volume for each oxide, which the added thickness mostly repeats.", "note": "This is one small glass. Its step scatters from glass to glass by 0.6 to 1.2 V, depending on the layer, so only the mean of many is a prediction. A state's shares are of its weight inside VASP's PAW spheres, and another division would give other shares.", "zero_of_the_shifts": "The blank only adds HfO₂ to HfO₂, which should shift nothing, yet its vacuum step lies 0.26 ± 0.05 V from that of the stack with no layer, for an unknown cause. So the zero of these shifts is unsure by about that much, and those from the blank were mostly more negative than the measured ones.", "r2SCAN": {"vacuum_step_hafnia_less_silica_eV": -1.197, "slab_gap_eV": 1.579, "highest_filled_state_shares": {"Si": 0.0, "O": 0.93, "Hf": 0.05, "Hg": 0.01, "Yb": 0.01}, "lowest_empty_state_shares": {"Si": 0.01, "O": 0.49, "Hf": 0.01, "Hg": 0.46, "Yb": 0.04}, "threshold_shift_V": -0.408, "largest_force_left_eV_per_angstrom": 0.471, "dopants": {"Hg": {"effective_coordination_number": 2.57, "oxygen_bond_angstrom": 2.147, "share_of_its_oxygens_on_Si": 0.56, "share_of_its_oxygens_on_Hf": 0.33}, "Yb": {"effective_coordination_number": 5.06, "oxygen_bond_angstrom": 2.216, "share_of_its_oxygens_on_Si": 0.37, "share_of_its_oxygens_on_Hf": 0.63}}, "Si_O_Si_bridges": 42, "oxygens_on_one_Si": 12, "O_O_bonds": 0}, "structure_from_the_learned_potentials": {"cell_angstrom": [10.5, 10.5, 29.0], "elements": "Si Si O O Si O O Si O Si Si Si O O O O Si Si O O O O Si O O O O O Si O Si O O O O O Si O Si O Si O O O O O O O O O Si O Si Si Si Si O Si O O O O O Si Si O O O O O O Si O Hf O Hf O O O O O O O O O Hf O Hf Hf O O O O O O Hf Hf O Hf Hf O O O O O O Hf Hf O Hf Hf Hf O O Hf O Hf O O Hf O Hf O O Hf Hf O Hf O O O O O O Hf O O O O Hf O Hf O O O Hg O O Yb O Yb O Yb Hg Hg O Hg O O O O Yb", "tags": "011000010001101000101101010110100101011010111000000101110001111011010101222121111121211212211212111121122221112122212222222212112221112211221111111111111111111111", "positions_angstrom": [[4.136, 7.156, 6.379], [8.023, 0.33, 12.04], [7.832, 1.705, 11.108], [8.192, 3.64, 8.697], [0.783, 10.255, 6.031], [3.46, 0.611, 9.063], [5.888, 6.121, 8.598], [4.002, 6.349, 11.747], [10.328, 5.417, 7.976], [1.398, 2.364, 6.524], [1.23, 7.497, 5.95], [8.818, 8.958, 16.648], [8.45, 9.551, 11.102], [1.045, 3.868, 6.1], [2.783, 2.756, 10.269], [9.166, 0.664, 8.896], [3.33, 0.616, 7.456], [4.938, 7.411, 8.994], [4.951, 6.264, 13.034], [4.761, 0.127, 6.916], [0.446, 1.348, 14.945], [8.157, 5.378, 13.792], [5.347, 4.935, 7.575], [3.328, 0.512, 11.668], [4.253, 4.158, 8.485], [7.182, 8.444, 14.569], [7.31, 9.97, 7.132], [1.182, 6.353, 10.003], [9.199, 8.129, 10.944], [4.71, 5.647, 6.26], [8.435, 3.096, 10.301], [0.608, 2.029, 7.905], [0.932, 1.259, 5.395], [1.096, 0.697, 10.158], [3.703, 7.352, 7.938], [3.858, 4.914, 11.027], [5.804, 9.42, 7.2], [5.483, 2.899, 10.34], [8.797, 5.524, 12.328], [8.168, 1.87, 6.75], [10.498, 1.516, 9.31], [9.794, 10.191, 6.627], [9.2, 0.515, 13.13], [6.642, 10.475, 12.895], [2.462, 6.744, 12.24], [0.265, 6.257, 5.507], [1.03, 7.616, 7.579], [5.348, 8.243, 6.132], [2.071, 10.156, 7.049], [5.714, 8.797, 8.704], [7.937, 3.423, 7.124], [10.022, 2.739, 10.232], [8.584, 0.428, 7.374], [2.658, 1.136, 10.36], [4.115, 3.677, 10.025], [0.981, 6.672, 11.598], [6.418, 3.913, 6.947], [10.377, 4.962, 6.414], [2.784, 7.264, 5.522], [4.482, 7.371, 10.548], [0.177, 8.103, 11.68], [8.263, 4.335, 11.32], [8.98, 10.238, 15.696], [0.256, 6.779, 8.744], [6.195, 9.695, 14.339], [8.314, 6.948, 11.636], [2.973, 2.084, 6.826], [9.533, 7.686, 9.379], [0.846, 8.879, 5.18], [10.465, 5.586, 12.298], [8.918, 4.305, 6.169], [9.417, 0.968, 14.689], [3.608, 0.485, 23.756], [10.228, 7.483, 22.293], [6.094, 2.233, 21.993], [8.58, 5.769, 19.67], [6.092, 5.732, 22.0], [4.871, 7.479, 20.07], [7.483, 3.957, 19.793], [5.225, 7.202, 16.263], [2.011, 2.437, 18.106], [3.29, 2.998, 15.001], [0.843, 9.231, 22.0], [7.466, 7.542, 19.783], [0.84, 5.734, 22.006], [3.602, 8.421, 16.028], [2.015, 5.647, 18.045], [2.315, 2.234, 23.385], [0.763, 4.038, 18.534], [8.856, 3.982, 23.761], [8.817, 2.238, 21.797], [10.057, 7.754, 20.181], [9.941, 0.347, 20.167], [3.57, 2.24, 21.801], [7.402, 0.478, 19.474], [10.228, 3.983, 22.29], [3.433, 2.301, 19.601], [6.482, 4.364, 16.169], [0.667, 6.549, 16.693], [8.63, 2.226, 19.519], [6.093, 9.232, 21.997], [2.228, 10.448, 19.37], [9.996, 3.959, 20.189], [3.568, 9.231, 21.804], [3.606, 3.982, 23.759], [8.814, 5.732, 21.804], [2.314, 5.732, 23.389], [3.804, 9.278, 19.731], [2.831, 10.317, 15.615], [8.464, 9.319, 19.72], [2.314, 9.231, 23.388], [0.913, 8.973, 19.12], [8.857, 0.486, 23.751], [8.855, 7.483, 23.763], [7.563, 9.231, 23.385], [4.718, 5.648, 18.274], [10.231, 0.483, 22.284], [6.415, 3.982, 23.81], [3.565, 5.732, 21.803], [7.565, 2.234, 23.381], [3.605, 7.482, 23.758], [4.981, 0.484, 22.286], [6.418, 0.485, 23.81], [1.165, 3.981, 23.816], [3.266, 5.798, 19.65], [7.563, 5.732, 23.388], [1.661, 8.34, 17.355], [6.02, 3.974, 18.286], [1.168, 0.484, 23.811], [1.165, 7.485, 23.82], [6.415, 7.483, 23.813], [9.78, 2.721, 17.952], [4.69, 0.555, 20.152], [9.986, 5.796, 18.311], [4.977, 3.982, 22.285], [8.817, 9.229, 21.802], [4.753, 3.865, 20.095], [2.355, 7.711, 19.844], [0.843, 2.235, 21.997], [4.978, 7.481, 22.287], [4.722, 2.276, 18.004], [5.991, 7.296, 18.197], [4.609, 9.142, 17.857], [2.236, 4.038, 20.02], [0.309, 4.586, 16.255], [2.947, 0.149, 13.582], [9.496, 7.578, 16.157], [8.481, 2.245, 14.968], [6.42, 6.477, 14.528], [6.098, 0.331, 15.535], [8.684, 3.757, 16.286], [7.288, 5.741, 18.04], [6.119, 0.587, 17.664], [5.516, 2.51, 12.384], [2.928, 4.945, 15.049], [2.361, 6.883, 15.377], [5.769, 2.723, 14.915], [7.332, 2.412, 17.782], [7.364, 8.915, 17.487], [9.689, 9.356, 18.036], [4.676, 9.011, 14.322], [2.054, 1.735, 16.121]]}, "structure_after_r2SCAN": {"cell_angstrom": [10.5, 10.5, 29.0], "elements": "Si Si O O Si O O Si O Si Si Si O O O O Si Si O O O O Si O O O O O Si O Si O O O O O Si O Si O Si O O O O O O O O O Si O Si Si Si Si O Si O O O O O Si Si O O O O O O Si O Hf O Hf O O O O O O O O O Hf O Hf Hf O O O O O O Hf Hf O Hf Hf O O O O O O Hf Hf O Hf Hf Hf O O Hf O Hf O O Hf O Hf O O Hf Hf O Hf O O O O O O Hf O O O O Hf O Hf O O O Hg O O Yb O Yb O Yb Hg Hg O Hg O O O O Yb", "tags": "011000010001101000101101010110100101011010111000000101110001111011010101222121111121211212211212111121122221112122212222222212112221112211221111111111111111111111", "positions_angstrom": [[4.136, 7.156, 6.379], [8.126, 0.46, 11.791], [7.778, 1.796, 10.885], [8.192, 3.64, 8.697], [0.783, 10.255, 6.031], [3.46, 0.611, 9.063], [5.888, 6.121, 8.598], [3.998, 6.448, 11.718], [10.328, 5.417, 7.976], [1.398, 2.364, 6.524], [1.23, 7.497, 5.95], [9.116, 9.322, 16.242], [8.431, 9.571, 11.01], [1.045, 3.868, 6.1], [2.726, 2.789, 10.227], [9.166, 0.664, 8.896], [3.33, 0.616, 7.456], [4.938, 7.411, 8.994], [5.017, 6.308, 12.946], [4.761, 0.127, 6.916], [0.694, 1.676, 14.435], [8.442, 5.466, 13.829], [5.347, 4.935, 7.575], [3.342, 0.554, 11.582], [4.253, 4.158, 8.485], [7.301, 8.676, 14.219], [7.31, 9.97, 7.132], [1.245, 6.433, 9.972], [9.206, 8.155, 10.91], [4.71, 5.647, 6.26], [8.502, 3.186, 10.26], [0.608, 2.029, 7.905], [0.932, 1.259, 5.395], [1.073, 0.675, 10.146], [3.703, 7.352, 7.938], [3.655, 5.041, 10.999], [5.804, 9.42, 7.2], [5.404, 3.149, 10.503], [8.956, 5.567, 12.306], [8.168, 1.87, 6.75], [10.492, 1.52, 9.294], [9.794, 10.191, 6.627], [9.337, 0.779, 12.78], [6.705, 10.735, 12.681], [2.509, 6.958, 12.218], [0.265, 6.257, 5.507], [1.03, 7.616, 7.579], [5.348, 8.243, 6.132], [2.071, 10.156, 7.049], [5.714, 8.797, 8.704], [7.937, 3.423, 7.124], [10.068, 2.761, 10.221], [8.584, 0.428, 7.374], [2.611, 1.173, 10.292], [3.996, 3.801, 10.044], [1.052, 6.794, 11.55], [6.418, 3.913, 6.947], [10.377, 4.962, 6.414], [2.784, 7.264, 5.522], [4.525, 7.438, 10.543], [0.19, 8.192, 11.624], [8.369, 4.381, 11.337], [9.2, 10.601, 15.277], [0.256, 6.779, 8.744], [6.299, 9.908, 14.134], [8.366, 6.978, 11.672], [2.973, 2.084, 6.826], [9.51, 7.652, 9.368], [0.846, 8.879, 5.18], [10.598, 5.654, 12.232], [8.918, 4.305, 6.169], [9.636, 1.326, 14.3], [3.976, 0.915, 23.25], [10.596, 7.913, 21.787], [6.462, 2.664, 21.486], [8.892, 6.155, 19.181], [6.459, 6.163, 21.494], [5.202, 7.933, 19.612], [7.817, 4.386, 19.326], [5.446, 7.577, 15.898], [2.311, 2.865, 17.658], [3.722, 3.208, 14.419], [1.21, 9.662, 21.494], [7.806, 7.906, 19.306], [1.208, 6.164, 21.5], [3.778, 8.778, 15.765], [2.242, 6.11, 17.67], [2.683, 2.664, 22.878], [1.084, 4.448, 18.09], [9.224, 4.412, 23.255], [9.185, 2.669, 21.291], [10.398, 8.164, 19.668], [10.363, 0.682, 19.658], [3.938, 2.67, 21.294], [7.804, 0.897, 19.061], [10.595, 4.413, 21.784], [3.737, 2.717, 19.136], [6.544, 4.735, 15.666], [0.967, 6.915, 16.249], [8.951, 2.663, 19.038], [6.46, 9.662, 21.491], [2.59, 10.916, 18.9], [10.328, 4.392, 19.698], [3.936, 9.661, 21.298], [3.974, 4.413, 23.253], [9.182, 6.162, 21.298], [2.682, 6.162, 22.883], [4.123, 9.71, 19.279], [2.952, 10.717, 15.526], [8.793, 9.687, 19.271], [2.681, 9.662, 22.882], [1.214, 9.479, 18.709], [9.224, 0.916, 23.245], [9.223, 7.913, 23.257], [7.93, 9.662, 22.879], [5.002, 6.065, 17.9], [10.598, 0.914, 21.778], [6.783, 4.412, 23.304], [3.933, 6.162, 21.297], [7.932, 2.664, 22.875], [3.973, 7.912, 23.252], [5.348, 0.914, 21.78], [6.785, 0.915, 23.304], [1.533, 4.412, 23.31], [3.536, 6.26, 19.221], [7.93, 6.162, 22.882], [1.905, 8.695, 16.937], [6.292, 4.4, 17.899], [1.535, 0.914, 23.305], [1.533, 7.915, 23.314], [6.782, 7.914, 23.307], [10.093, 3.126, 17.47], [5.095, 0.972, 19.591], [10.19, 6.089, 17.72], [5.345, 4.413, 21.779], [9.184, 9.659, 21.296], [5.117, 4.228, 19.632], [2.679, 8.192, 19.371], [1.21, 2.665, 21.491], [5.345, 7.911, 21.781], [4.987, 2.73, 17.526], [6.287, 7.701, 17.789], [4.919, 9.517, 17.427], [2.587, 4.454, 19.543], [0.747, 4.889, 15.779], [2.704, 0.296, 13.476], [9.809, 7.973, 15.692], [8.737, 2.63, 14.591], [6.58, 6.633, 14.323], [6.314, 0.635, 15.253], [9.002, 4.26, 15.838], [7.553, 6.11, 17.51], [6.328, 0.982, 17.494], [5.339, 1.879, 12.108], [3.359, 5.222, 14.673], [2.683, 7.166, 15.056], [6.097, 2.83, 14.86], [7.588, 2.836, 17.362], [7.667, 9.272, 17.074], [10.006, 9.754, 17.581], [4.75, 9.404, 14.043], [2.264, 2.234, 15.677]]}, "run_times": ["melt and quench of 2 cells with the learned potential PET-MAD, 64 runs (162 atoms): 2,066 to 5,110 s each on 4 vCPUs (AMD EPYC, Intel Xeon).", "r²SCAN relaxation in VASP, 114 runs (162 atoms): 1,235 to 19,064 s each on 16 vCPUs (AMD EPYC, Intel Xeon).", "HSE06 single point in VASP, 3 runs (162 atoms): 1,603 to 1,974 s each on 16 vCPUs (AMD EPYC)."]}